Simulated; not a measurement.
{"formula": "Ca2MnTaO6", "space_group": "P2_1/m", "property": "surface energy and band edges", "of": {"face": "(0 0 1)", "terminations": ["2 O, with Ca at 0.67 Å beneath it as cut", "2 O, with Ca at 0.88 Å beneath it as cut"]}, "method": {"name": "r²SCAN+U (U = 1.7 eV on Mn) on a slab", "program": "dft"}, "notes": ["The cut breaks 14.4 Ca–O (2.34 to 2.62 Å), 4.8 Mn–O (2.25 Å) and 4.8 Ta–O (1.99 Å) bonds per nm², for the two new faces together.", "The slab's two sides differ, so its energy and stress are their means, and any pair of numbers is in the order of the terminations.", "With a U, the d or f electrons at a face may have several states, and no other was sought.", "The slab is bare and stoichiometric. A learned potential (PET-OMat) chose its cut.", "The values leave out spin–orbit coupling.", "The remaining notes are on the crystal's structure and ground state.", "A real form can lie above another if it is made at high pressure or temperature. DFT can also misrank two forms, as r²SCAN puts rutile above anatase, and hcp Co above bcc.", "In our tests on oxides, the gap in r²SCAN with a U missed measured ones by 0.5 eV on average, and was about as often too wide as too narrow.", "r²SCAN+U can choose the wrong magnetic order, or give one to a crystal that really has none."], "caution": "Some of these results are doubtful; see the notes after them.", "structure": {"cell": {"a": 5.46, "b": 7.622, "c": 5.68, "beta": 94.12}, "sites": [["Ca", "2e", 0.0058, 0.25, 0.4323], ["Ca", "2e", 0.4818, 0.25, 0.9527], ["Mn", "2a", 0, 0, 0], ["Ta", "2d", 0.5, 0, 0.5], ["O", "2e", 0.5976, 0.25, 0.5288], ["O", "2e", 0.9078, 0.25, 0.0242], ["O", "4f", 0.2193, 0.0476, 0.6855], ["O", "4f", 0.296, 0.0481, 0.2025]], "relaxed_in": "r²SCAN+U (U = 1.7 eV on Mn)", "starting_structure": "a calculated one from the Materials Project", "slab": {"atoms": 80, "thickness_A": 22.7, "surface_cell": {"a": 5.46, "b": 7.62, "gamma": 90.0}}}, "values": {"mean_surface_energy_J_per_m2": null, "ionisation_energy_eV": null, "electron_affinity_eV": null}, "ground_state": {"method": "r²SCAN+U", "program": "dft", "energy_above_hull_meV_per_atom": 13, "magnetic_order": "antiferromagnetic"}, "notes_on_the_results": {"notes": ["As cut, the slab has an electric field inside, from a polar cut or from charge that passes between its sides, and it wasn't relaxed. Another termination of this face needn't have one. Such a field tilts a slab's levels, and makes its energy depend on its thickness. So its figures are unreliable, and none is given as a value.", "The remaining notes are on the crystal's structure and ground state.", "The crystal lies 13 meV per atom above another structure of this formula, one built by analogy with a form of Ca₂CrTaO₆, in space group P-1."], "on_the_method": {"known_error": "None applies, since it gives no value."}}, "run_times": {"this_property": ["The learned potential PET-OMat, first guess at the structure, which DFT may not use (40 atoms): 17 s on 4 vCPUs (Intel Xeon).", "The learned potential PET-OMat, screening and relaxations of candidate slabs, 4 runs: from 77 s (at most 96 atoms, 1 face) to 14 min (at most 200 atoms, 10 faces) on 16 vCPUs, summing to 23 min.", "r²SCAN+U relaxation in a fixed cell, 9 runs (spin-polarised): from 93 s (40 atoms, 36 k-points, 6 steps) to 17 min (240 atoms, 4 k-points, cell with vacuum, 7 steps) on 16 vCPUs, summing to 51 min.", "r²SCAN+U single point, 16 runs (spin-polarised): from 20 s (40 atoms, 36 k-points) to 7.4 min (120 atoms, 18 k-points, cell with vacuum) on 16 vCPUs, summing to 45 min.", "r²SCAN+U single point, 2 runs (spin-polarised, cell with vacuum): 11 min (80 atoms, 80 k-points) and 11 min (240 atoms, 9 k-points) on 32 vCPUs (AMD EPYC).", "r²SCAN+U single point with band energies (240 atoms, 9 k-points, bands at 14 k-points, spin-polarised, cell with vacuum): 23 min on 32 vCPUs (AMD EPYC).", "r²SCAN+U single point with band energies, 2 runs (spin-polarised): 17 s (40 atoms, 16 k-points, bands at 1 k-point) and 14 min (120 atoms, 18 k-points, bands at 22 k-points, cell with vacuum) on 16 vCPUs (AMD EPYC).", "HSE06 single point with band energies (40 atoms, 16 k-points, bands at 4 k-points, spin-polarised): 96 s on 16 vCPUs (AMD EPYC).", "HSE06 single point, out of memory (160 atoms, 4 k-points, spin-polarised, cell with vacuum): 1.9 min on 16 vCPUs (AMD EPYC).", "HSE06 single point (80 atoms, 6 k-points, spin-polarised, cell with vacuum): 77 min on 32 vCPUs (AMD EPYC).", "Together these used 102 vCPU-hours.", "These runs were for 4 cuts of its faces together."]}}